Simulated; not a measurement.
{"formula": "ScGaO3", "space_group": "C2/c", "property": "surface energy and band edges", "of": {"face": "(1 1 0)", "termination": "O, with Sc at 0.51 Å beneath it as cut"}, "method": {"name": "r²SCAN on a slab, with HSE06 for the band edges that are marked so", "program": "dft", "known_error": "In our tests on ten faces, ionisation energies were on average 0.4 eV off in HSE06 and 0.8 in r²SCAN, and up to 1.1 and 1.7 too low (MgO), and seven faces' affinities 0.3 and 0.4 eV off on average, and up to 0.9 and 1.2; the surface energy is untested."}, "notes": ["The band edges are the crystal's own, and leave out the face's states in the gap.", "The cut breaks 16.9 Sc–O (2.12 to 2.20 Å) bonds per nm², for the two new faces together.", "The slab is bare and stoichiometric. A learned potential (PET-OMat) chose its cut and starting positions, from which r²SCAN relaxed it, with its middle held. A reconstruction may have been missed.", "The remaining notes are on the crystal's structure and ground state.", "The gap in r²SCAN is typically 20 to 30% too narrow, by our tests."], "caution": "The crystal's structure or ground state is in some doubt; see the notes after the results.", "values": {"surface_energy_J_per_m2": 1.29, "ionisation_energy_eV": 7.04, "electron_affinity_eV": 2.85, "ionisation_energy_hse06_eV": 7.79, "electron_affinity_hse06_eV": 2.49, "gap_at_face_eV": 3.92, "filled_surface_states_above_valence_top_eV": 0.27, "tensile_surface_stress_averaged_over_directions_N_per_m": 0.8, "outer_atoms_move_out_from_slab_middle_A": {"O": 0.0}}, "structure": {"cell": {"a": 9.752, "b": 9.09, "c": 5.386, "beta": 100.1}, "sites": [["Sc", "4e", 0, 0.0962, 0.25], ["Sc", "4e", 0, 0.7188, 0.25], ["Ga", "8f", 0.1953, 0.4077, 0.3], ["O", "8f", 0.1113, 0.0919, 0.6245], ["O", "8f", 0.1133, 0.2547, 0.1121], ["O", "8f", 0.138, 0.4244, 0.6116]], "relaxed_in": "r²SCAN", "starting_structure": "a calculated one from the Alexandria database", "slab": {"atoms": 60, "thickness_A": 19.8, "surface_cell": {"a": 5.39, "b": 6.67, "gamma": 82.6}}}, "ground_state": {"method": "r²SCAN", "program": "dft", "energy_above_hull_meV_per_atom": 7, "magnetic_order": "none"}, "notes_on_the_results": {"notes": ["The remaining notes are on the crystal's structure and ground state.", "The crystal lies 7 meV per atom above another structure of this formula, one from the Materials Project in space group P6_3cm."]}, "run_times": {"this_property": ["The learned potential PET-OMat, first guess at the structure, which DFT may not use (20 atoms): 9 s on 4 vCPUs (AMD EPYC).", "The learned potential PET-OMat, screening and relaxations of candidate slabs, 4 runs: from 2.2 min (at most 128 atoms, 1 face) to 11 min (at most 128 atoms, 13 faces) on 16 vCPUs (AMD EPYC), summing to 26 min.", "r²SCAN relaxation in a fixed cell, 6 runs (cell with vacuum): from 17 s (40 atoms, 9 k-points, 6 steps) to 37 s (100 atoms, 6 k-points, 4 steps) on 16 vCPUs (AMD EPYC), summing to 2.4 min.", "r²SCAN single point, 7 runs (cell with vacuum): from 14 s (60 atoms, 6 k-points) to 35 s (100 atoms, 12 k-points) on 16 vCPUs (AMD EPYC), summing to 2.6 min.", "r²SCAN single point, 5 runs: from 14 s (20 atoms, 4×4×4 k-mesh) to 24 s (40 atoms, 4 k-points, cell with vacuum) on 4 vCPUs (AMD EPYC), summing to 89 s.", "r²SCAN single point with band energies, 3 runs (cell with vacuum): from 49 s (60 atoms, 16 k-points, bands at 20 k-points) to 74 s (100 atoms, 12 k-points, bands at 18 k-points) on 16 vCPUs (AMD EPYC), summing to 2.9 min.", "r²SCAN single point with band energies, 2 runs (20 atoms, bands at 1 k-point): 7 s (24 k-points) and 8 s (32 k-points) on 4 vCPUs (AMD EPYC).", "HSE06 single point with band energies (20 atoms, 24 k-points, bands at 1 k-point): 14 s on 16 vCPUs (AMD EPYC).", "HSE06 single point, 3 runs (cell with vacuum): from 30 s (40 atoms, 4 k-points) to 90 s (60 atoms, 6 k-points) on 16 vCPUs (AMD EPYC), summing to 2.6 min.", "Together these used 9.8 vCPU-hours.", "These runs were for 3 cuts of its faces together."]}}